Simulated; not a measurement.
{"formula": "Cs2NiH6", "space_group": "Fm-3m", "property": "band gap under pressure", "method": {"name": "r²SCAN, from cells of slightly less and more volume with the shape and atoms relaxed, at 0 K", "program": "dft", "known_error": "In our tests of r²SCAN on nine mostly stiff crystals without moments, the gap's dE/d ln V was on average 1.0 eV from the measured one and its dE/dP 7 meV per GPa, though a soft crystal's error per GPa can be many times that."}, "notes": ["The remaining notes are on the crystal's structure and ground state.", "The gap in r²SCAN is typically 20 to 30% too narrow, by our tests."], "caution": "Some of these results are doubtful; see the notes after them.", "structure": {"cell": {"a": 8.78}, "sites": [["Cs", "8c", 0.25, 0.25, 0.25], ["Ni", "4a", 0, 0, 0], ["H", "24e", 0.1708, 0, 0]], "relaxed_in": "r²SCAN", "starting_structure": "a calculated one from the Alexandria database"}, "values": {"gap_slope_with_pressure_meV_per_GPa": 21.7, "gap_slope_with_log_volume_eV": -0.31, "least_direct_gap_slope_with_log_volume_eV": -0.42, "hydrostatic_bulk_modulus_GPa": 14.4}, "ground_state": {"method": "r²SCAN", "program": "dft", "energy_above_hull_meV_per_atom": 0, "band_gap_eV": 3.75, "magnetic_order": "none"}, "notes_on_the_results": {"notes": ["With 2% less and more volume (steps of 0.02 in ln V), and the shape and atoms relaxed, the pressure changes by +0.29 and −0.28 GPa, which is a bulk modulus of 14.4 GPa.", "The r²SCAN gap changes by +6 meV when squeezed and by −7 meV when stretched, so dE/d ln V is −0.31 eV and dE/dP is 21.7 meV per GPa.", "The least direct gap changes by +8 meV when squeezed and by −9 meV when stretched, so its dE/d ln V is −0.42 eV and its dE/dP is 29.3 meV per GPa.", "A slope of under 1 eV in the volume is within the method's error, so even its sign is unsure."]}, "run_times": {"this_property": ["r²SCAN relaxation in a fixed cell, 3 runs (9 atoms, 6×6×6 k-mesh): from 7 s (1 step) to 9 s (3 steps) on 4 vCPUs (Intel Xeon), summing to 25 s.", "r²SCAN single point with band energies, 3 runs (9 atoms, 4×4×4 k-mesh, bands at 22 k-points): 7 s each on 4 vCPUs (Intel Xeon), summing to 21 s.", "Together these used 3.1 vCPU-minutes."]}}